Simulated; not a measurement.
{"formula": "CaBr2", "space_group": "Pnnm", "property": "relaxed structure and ground state", "method": {"name": "vdW-DF2", "program": "VASP 6.6.1", "in_general": "The crystal is relaxed with density functional theory in VASP, a plane-wave PAW code, using vdW-DF2, a nonlocal van der Waals functional, with spin. DFT starts from a learned potential's guess (PET-MAD or PET-OMat) where that lies near the starting structure, and from the starting structure too where the guess goes far. A few collinear magnetic orders are tried wherever a moment survives, and the relaxation keeps the starting symmetry unless such an order lowers it. All this is at 0 K, for perfectly ordered crystals, without zero-point energy, spin–orbit coupling or a Hubbard U. VASP gives the energies, forces and stresses, and our own optimiser moves the atoms and the cell, with the stress corrected for the finite cutoff."}, "structure": {"cell": {"a": 6.655, "b": 7.07, "c": 4.397}, "sites": [["Ca", "2a", 0, 0, 0], ["Br", "4g", 0.2587, 0.3408, 0]], "relaxed_in": "vdW-DF2", "starting_structure": "a measured one from the Crystallography Open Database", "before_relaxation": {"space_group": "Pnnm", "cell": {"a": 6.584, "b": 6.871, "c": 4.342}, "sites": [["Ca", "2a", 0, 0, 0], ["Br", "4g", 0.275, 0.325, 0]]}}, "values": {"volume_Å3_per_atom": 34.48, "density_g_per_cm3": 3.21, "formation_energy_eV_per_atom": -2.198, "band_gap_eV": 4.31, "least_direct_gap_eV": 4.31, "magnetic_order": "none"}, "measured": ["Measured at an unlisted temperature: a = 6.584 Å, b = 6.871 Å and c = 4.342 Å (Brackett et al., Journal of Inorganic and Nuclear Chemistry 25, 1295, 1963; COD 4031227). The relaxed volume is 5.3% larger. In the measured cell, the relaxed fractional coordinates put every atom within 0.16 Å of its measured place."], "notes_on_the_results": {"notes": ["Relaxed CaBr₂: space group Pnnm, 6 atoms in the primitive cell, 34.48 Å³ per atom, 3.21 g/cm³", "Neighbours: Ca has 6 Br (4 at 2.95 and 2 at 2.96 Å) [CaBr₆ octahedron, angles 83 to 97°]. Br has 3 Ca (2 at 2.95 and 1 at 2.96 Å).", "Formation energy: −2.198 eV per atom, from fcc Ca (space group Fm-3m) and solid Br₂ (space group Cmce).", "Magnetism: no moments survive from a start with parallel spins.", "Band gap (vdW-DF2): 4.31 eV, direct, at Γ."]}, "run_times": {"this_calculation": ["VASP, vdW-DF2 single point, 2 runs (6 atoms): 41 s (24 k-points, spin-polarised, light settings) and 48 s (90 k-points) on 16 vCPUs (AMD EPYC).", "The learned potential PET-OMat, finite-difference Hessian to precondition DFT's relaxation (6 atoms): 9 s on 4 vCPUs (AMD EPYC).", "VASP, vdW-DF2 relaxation (6 atoms, 24 k-points, 5 steps): 2.2 min on 16 vCPUs (AMD EPYC).", "VASP, vdW-DF2 single point with band energies (6 atoms, 48 k-points, bands at 82 k-points): 83 s on 16 vCPUs (AMD EPYC).", "Together these used 81 vCPU-minutes."]}}